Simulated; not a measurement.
{"formula": "Zr2Ag", "space_group": "P4/nmm", "property": "electric field gradients and quadrupole couplings", "method": {"name": "r²SCAN", "program": "dft", "known_error": "In our tests on 74 crystals, 83 quadrupole couplings of various elements lay typically 10% from the measured ones, and within 25% four times in five, though small ones can be far off."}, "notes": ["The gradients are for atoms at rest. Vzz is the tensor's principal value of largest size. A coupling is the size of eQVzz/h, for the isotope's tabulated quadrupole moment Q (Stone, IAEA, INDC(NDS)-0833, 2021). A site's number counts its element's sites in the structure's order."], "caution": "Some of these results are doubtful; see the notes after them.", "structure": {"origin_choice": 2, "cell": {"a": 3.398, "c": 10.984}, "sites": [["Zr", "2c", 0.25, 0.25, 0.0964], ["Zr", "2c", 0.25, 0.25, 0.7217], ["Ag", "2c", 0.25, 0.25, 0.431]], "relaxed_in": "r²SCAN", "starting_structure": "a calculated one from the Alexandria database"}, "values": {"sites": {"Zr1": {"Vzz_1e21_V_per_m2": 2.11, "asymmetry": 0.0, "Vzz_axis": "along c", "isotope": "91Zr", "quadrupole_coupling_size_MHz": 8.97, "highest_NQR_line_MHz": 2.69}, "Zr2": {"Vzz_1e21_V_per_m2": 3.96, "asymmetry": 0.0, "Vzz_axis": "along c (towards a neighbouring Ag)", "isotope": "91Zr", "quadrupole_coupling_size_MHz": 16.8, "highest_NQR_line_MHz": 5.05}, "Ag": {"Vzz_1e21_V_per_m2": -4.36, "asymmetry": 0.0}}}, "ground_state": {"method": "r²SCAN", "program": "dft", "energy_above_hull_meV_per_atom": 65, "magnetic_order": "none"}, "notes_on_the_results": {"notes": ["At Ag, a coarser mesh of k-points may change the gradient by up to a quarter, or by 0.04 × 10²¹ V/m² where it is small.", "The remaining notes are on the crystal's structure and ground state.", "The crystal lies 65 meV per atom above another structure of this formula, a measured one (COD 1509570) in space group I4/mmm."]}, "run_times": {"this_property": ["r²SCAN single point with electric field gradients (6 atoms, 3,240 k-points): 13 s on 16 vCPUs (Intel Xeon).", "r²SCAN single point with electric field gradients (6 atoms, 1,352 k-points): 20 s on 4 vCPUs (Intel Xeon).", "Together these used 4.8 vCPU-minutes."]}}